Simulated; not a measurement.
{"formula": "La6PdGa2", "space_group": "P-62m", "property": "plasma frequency and Fermi velocity", "method": {"name": "r²SCAN", "program": "The DFT code and BoltzTraP2 26.3.1", "known_error": "In our tests on 28 metals, its plasma frequencies missed the measured ones by 13% in the median and were mostly too high, most of all in the magnets Fe and FeSn, at 1.7 and 2.6 times the measured."}, "notes": ["BoltzTraP2 interpolated the bands from 209 irreducible k-points. The sums over the Fermi surface are at 300 K, without spin–orbit coupling. The plasma frequency is Drude's, unscreened. All electrons are taken to have one mean free path λ, which isn't calculated. Correlations that make electrons heavier are left out."], "values": {"plasma_frequency_eV": 1.76, "rms_fermi_velocity_1e5_m_per_s": 2.46, "resistivity_times_mean_free_path_1e-16_ohm_m2": 43.0, "lowest_plasma_frequency_eV": 1.71, "highest_plasma_frequency_eV": 1.79, "resistivity_times_mean_free_path_along_best_axis_1e-16_ohm_m2": 40.8, "resistivity_times_mean_free_path_along_worst_axis_1e-16_ohm_m2": 48.1}, "structure": {"cell": {"a": 8.165, "c": 4.636}, "sites": [["La", "3f", 0.4294, 0, 0], ["La", "3g", 0.7496, 0, 0.5], ["Pd", "1a", 0, 0, 0], ["Ga", "2d", "1/3", "2/3", 0.5]], "relaxed_in": "r²SCAN", "starting_structure": "a calculated one from the Alexandria database"}, "ground_state": {"method": "r²SCAN", "program": "dft", "energy_above_hull_meV_per_atom": 25, "magnetic_order": "none"}, "notes_on_the_results": {"notes": ["The plasma frequency is 1.79 eV in the ab plane and 1.71 along c, with a root mean square of 1.76. On their own k-mesh, these sums have 0.58 states per eV and atom at the Fermi level.", "The resistivity times λ is 40.8 × 10⁻¹⁶ Ω m² in the ab plane and 48.1 along c, with a harmonic mean of 43.0."]}, "run_times": {"this_property": ["r²SCAN single point with band energies (9 atoms, 225 k-points, bands at 42 k-points): 27 s on 4 vCPUs (AMD EPYC).", "r²SCAN single point with band energies, 4 runs (9 atoms, 225 k-points): from 15 s (bands at 80 k-points) to 32 s (bands at 320 k-points) on 16 vCPUs (AMD EPYC), summing to 98 s.", "BoltzTraP2, band interpolation and Boltzmann transport, 3 runs (9 atoms, 8 bands): from 3 s (80 irreducible k-points) to 4 s (42 irreducible k-points) on 4 vCPUs (AMD EPYC), summing to 10 s.", "Together these used 29 vCPU-minutes."]}}